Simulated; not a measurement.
{"formula": "FeGeSe", "space_group": "P2_1/c", "property": "effective masses", "method": {"name": "r²SCAN without spin–orbit coupling or phonons, as the bare bands' conductivity masses, averaged over each edge's carriers at 300 K", "program": "The DFT code and BoltzTraP2 26.3.1"}, "notes": ["A carrier's mass is the harmonic mean over directions.", "The distance to the next band is the least at one k-point, among the states within 0.1 eV of the edge.", "Coordinates of k are in the reciprocal axes of the conventional cell."], "caution": "Some of these results are doubtful; see the notes after them.", "values": {"electron_mass_mₑ": 1.6, "electron_masses_by_direction_mₑ": {"at 7° from a": 1.2, "at 7° from the normal to the ab plane": 1.4, "along b": 3.1}, "electron_density_of_states_mass_mₑ": 2.7, "effective_density_of_conduction_states_at_300_K_per_cm3": 1.1e+20, "conduction_bottom_at": "near k = (0.54, 0, −0.27)", "distance_to_the_next_conduction_band_eV": 0.26, "hole_mass_mₑ": 3.1, "hole_masses_by_direction_mₑ": {"at 6° from the normal to the ab plane": 2.0, "along b": 3.0, "at 6° from a": 7.4}, "hole_density_of_states_mass_mₑ": 9.6, "effective_density_of_valence_states_at_300_K_per_cm3": 7.5e+20, "valence_top_at": "near k = (0.26, 0.4, −0.12)", "distance_to_the_next_valence_band_eV": 0.0}, "structure": {"cell": {"a": 5.797, "b": 6.03, "c": 6.027, "beta": 118.43}, "sites": [["Fe", "4e", 0.2403, 0.005, 0.4981], ["Ge", "4e", 0.3467, 0.6571, 0.6946], ["Se", "4e", 0.1599, 0.1252, 0.8251]], "relaxed_in": "r²SCAN", "starting_structure": "a calculated one from the Alexandria database"}, "ground_state": {"method": "r²SCAN", "program": "dft", "energy_above_hull_meV_per_atom": 215, "magnetic_order": "none"}, "notes_on_the_results": {"notes": ["HSE06 puts the conduction bottom near k = (0.42, 0, −0.25), so the electrons' masses may differ from these.", "HSE06 puts the valence top near k = (0.36, 0, 0.17), so the holes' masses may differ from these.", "The gap of these bands, 0.52 eV, is well under HSE06's with spin–orbit coupling, 1.35, but HSE06 can overstate the gaps of such compounds, so either may be the nearer.", "The remaining notes are on the crystal's structure and ground state.", "At its size, the gap in r²SCAN is typically 20 to 40% too narrow, by our tests, and can be under half the real one."], "on_the_method": {"known_error": "We have no test on bands as narrow as its holes', whose masses depend strongly on the functional, and whose real carriers often hop as small polarons."}}, "run_times": {"this_property": ["r²SCAN single point with band energies, 5 runs (12 atoms, 120 k-points): from 12 s (bands at 92 k-points) to 23 s (bands at 320 k-points) on 16 vCPUs (AMD EPYC), summing to 89 s.", "r²SCAN single point with band energies (12 atoms, 120 k-points, bands at 2 k-points): 22 s on 4 vCPUs (AMD EPYC).", "BoltzTraP2, band interpolation and Boltzmann transport (12 atoms, 9 bands, 590 irreducible k-points): 11 s on 4 vCPUs (AMD EPYC).", "Together these used 26 vCPU-minutes."]}}